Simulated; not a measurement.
{"formula": "YAg2Ga2", "space_group": "P4/nmm", "property": "Bader charges", "method": {"name": "r²SCAN, with Bader's analysis of the density", "program": "our DFT code", "known_error": "In our tests on over 100 crystals, our DFT code's and VASP's mean charges of an element differed by 0.01 e in the median, and by about 0.3 e at most, in perchlorates, where our DFT code's match a calculation with all the electrons."}, "notes": ["Sites are numbered by element in the order of the structure's list, and are given only where an element's atoms differ by 0.05 e or more.", "A Bader charge is not an oxidation state: in a salt it's usually smaller, and in an alloy it also counts how the atoms share the space.", "Our own script averages the atoms' charges, and gives any maximum of the density on a bond between two like atoms of a non-metal or metalloid to those atoms.", "Electrons between the atoms, as in an electride, count as an atom's unless the density has a maximum there."], "structure": {"origin_choice": 2, "cell": {"a": 4.197, "c": 11.164}, "sites": [["Y", "2c", 0.25, 0.25, 0.2492], ["Ag", "2a", 0.75, 0.25, 0], ["Ag", "2c", 0.25, 0.25, 0.6383], ["Ga", "2b", 0.75, 0.25, 0.5], ["Ga", "2c", 0.25, 0.25, 0.8607]], "relaxed_in": "r²SCAN", "starting_structure": "a calculated one from the Open Quantum Materials Database"}, "values": {"mean_charges_e": {"Y": 1.73, "Ag": -0.75, "Ga": -0.12}, "charges_of_unlike_sites_e": {"Ag1": -0.52, "Ag2": -0.98, "Ga1": 0.01, "Ga2": -0.25}, "mean_basin_volumes_Å3": {"Y": 17.2, "Ag": 22.1, "Ga": 18.5}}, "ground_state": {"method": "r²SCAN", "program": "our DFT code", "energy_above_hull_meV_per_atom": 115, "magnetic_order": "none"}, "run_times": {"this_property": ["Our DFT code, r²SCAN single point with Bader charges (10 atoms, 432 k-points): 48 s on 4 vCPUs (Intel Xeon)."]}}